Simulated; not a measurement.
{"formula": "PbGa2Cl2F6", "space_group": "P-3m1", "property": "spin–orbit splittings at the band edges", "method": {"name": "r²SCAN with spin–orbit coupling", "program": "dft", "known_error": "In our tests on 11 semiconductors with no atom heavier than tellurium, r²SCAN's split-off energies were typically 5% under the measured ones (in Carrier and Wei, arXiv:cond-mat/0403409), while its gaps are usually too narrow, and its spin splittings have had only one test against measurement (Sakano et al., arXiv:1205.3005)."}, "notes": ["The bands, and so the gap, were made self-consistent with spin–orbit coupling, with no atom moved.", "The crystal has an inversion, which with time reversal keeps every level twofold, so no band's spins are split.", "The remaining notes are on the crystal's structure and ground state.", "Without spin–orbit coupling, the gap in r²SCAN+rVV10 of a halide of Tl or Pb is typically about 10% too narrow.", "With spin–orbit coupling a gap in r²SCAN+rVV10 is usually too narrow, so it needn't be nearer the real one than the gap without."], "structure": {"cell": {"a": 6.495, "c": 6.071}, "sites": [["Pb", "1a", 0, 0, 0], ["Ga", "2d", "1/3", "2/3", 0.3184], ["Cl", "2d", "1/3", "2/3", 0.6688], ["F", "6i", 0.1869, 0.8131, 0.2032]], "relaxed_in": "r²SCAN+rVV10", "starting_structure": "a calculated one from the Alexandria database"}, "values": {"r²SCAN_gap_without_the_coupling_eV": 5.26, "r²SCAN_gap_with_the_coupling_eV": 4.86, "valence_top_at": "A", "conduction_bottom_at": "A", "valence_spin_splitting_meV": 0, "valence_spin_splitting_coefficient_α_eV_Å": 0, "conduction_spin_splitting_meV": 0, "conduction_spin_splitting_coefficient_α_eV_Å": 0}, "ground_state": {"method": "r²SCAN+rVV10", "program": "dft", "energy_above_hull_meV_per_atom": 147, "magnetic_order": "none"}, "notes_on_the_results": {"notes": ["Without the coupling, neither edge is a threefold level that lies clear of the other bands, so no split-off energy is given."]}, "run_times": {"this_property": ["r²SCAN single point, 2 runs (11 atoms): 9 s (48 k-points) and 12 s (180 k-points) on 4 vCPUs (Intel Xeon).", "r²SCAN single point with band energies, 2 runs (11 atoms, 48 k-points): 9 s (bands at 11 k-points) and 17 s (bands at 59 k-points) on 4 vCPUs (Intel Xeon).", "r²SCAN+SOC single point with band energies (11 atoms, 48 k-points, with a search for the band edges over many further k-points): 10 s on 16 vCPUs (Intel Xeon).", "Together these used 5.8 vCPU-minutes."]}}